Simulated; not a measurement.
{"formula": "MoSe0.5Te1.5", "space_group": "P6_3/mmc", "property": "random alloy", "of": {"alloy": "Mo(Se1-xTex)2", "x": 0.75}, "method": {"name": "r²SCAN+rVV10 on a special quasirandom cell of 90 atoms, at 0 K and without the entropy of mixing; the gap is HSE06's without spin–orbit coupling, self-consistent on one k-point, plus what a dense mesh adds in the end members, and with degenerate band edges averaged", "program": "The DFT code, and icet 4.0 for the arrangement", "known_error": "In our tests on 150 semiconductors to which it gave 1 to 4 eV, HSE06 missed the measured gap by 0.3 eV on average, and was up to about 1 eV too narrow in ionic ones; in 15 alloys, mostly of tetrahedral semiconductors, its bowing was 0.2 eV off on average."}, "notes": ["The distances are means over each shared site's 3 nearest atoms.", "The formation energy is relative to bcc Mo, trigonal Te and trigonal Se.", "Coordinates of k are in the reciprocal axes of the conventional cell."], "structure": {"cell": {"a": 3.478, "c": 14.076}, "sites": [["Mo", "2c", "1/3", "2/3", 0.25], [{"Se": 0.25, "Te": 0.75}, "4f", "1/3", "2/3", 0.6248]], "relaxed_in": "r²SCAN+rVV10", "starting_structure": "one between the relaxed MoSe2 and MoTe2, both begun in the structure of MoSe2, which is a calculated one from the Materials Project"}, "values": {"band_gap_eV": 1.27, "band_gap_with_spin_orbit_eV": 1.26, "gap_type": "indirect", "valence_top_at": "Γ", "conduction_bottom_at": "near k = (0.18, 0.18, 0)", "least_direct_gap_eV": 1.49, "gaps_to_the_conduction_edge_at_other_points_eV": {"K": 1.43}, "bowing_at_this_x_eV": -0.07, "end_members_gaps_in_this_structure_eV": {"MoSe2": 1.39, "MoTe2": 1.21}, "mixing_energy_meV_per_atom": 11.2, "interaction_parameter_eV_per_shared_site": 0.09, "formation_energy_eV_per_atom": -0.407, "density_g_per_cm3": 7.36, "volume_Å3_per_atom": 24.58, "volume_above_vegards_law_percent": 1.0, "mean_nearest_neighbour_distances_Å": {"Mo–Se": 2.54, "Mo–Te": 2.72}}, "ground_state": {"method": "r²SCAN+rVV10", "program": "dft", "energy_above_hull_meV_per_atom": 11}, "notes_on_the_results": {"notes": ["The structure is the supercell's average, in MoSe2's symmetry, and the atoms lie up to 0.22 Å from its sites. A learned potential took the relaxation's first steps, and DFT finished it.", "Another structure of this formula, one from the Materials Project in space group P3m1, lies 10 meV per atom above the crystal."]}, "run_times": {"this_property": ["r²SCAN+rVV10 single point, 5 runs (6 atoms): from 12 s (432 k-points) to 28 s (98 k-points, spin-polarised) on 4 vCPUs (Intel Xeon), summing to 87 s.", "r²SCAN+rVV10 relaxation, 6 runs (6 atoms): from 26 s (98 k-points, 2 steps) to 2.1 min (98 k-points, 10 steps) on 4 vCPUs, summing to 5.5 min.", "r²SCAN+rVV10 relaxation (90 atoms, 2×2×2 k-mesh, 6 steps): 15 min on 16 vCPUs (AMD EPYC).", "r²SCAN+rVV10 single point with band energies, 7 runs (6 atoms): from 7 s (300 k-points, bands at 8 k-points) to 19 s (243 k-points, bands at 91 k-points) on 4 vCPUs, summing to 73 s.", "r²SCAN+rVV10 single point with band energies (90 atoms, 1 k-point, bands at 5 k-points): 15 min on 16 vCPUs (Intel Xeon).", "The learned potential PET-MAD, first guess at the structure, which DFT may not use (6 atoms): 10 s on 4 vCPUs (Intel Xeon).", "The learned potential PET-MAD, relaxations of the shaken end members, with the choice of their supercell (90 atoms): 37 s on 4 vCPUs (Intel Xeon).", "HSE06 single point with band energies, 4 runs (6 atoms, bands at 4 k-points): from 23 s (128 k-points) to 72 s (15 k-points) on 16 vCPUs, summing to 3.3 min.", "icet and the learned potential PET-MAD, search for a special quasirandom structure, and its relaxation to start DFT from (90 atoms): 40 s on 4 vCPUs (Intel Xeon).", "r²SCAN+rVV10+SOC single point with band energies, 2 runs (6 atoms, 15 k-points, bands at 4 k-points): 24 to 38 s each on 4 vCPUs.", "HSE06 single point with unfolded bands (90 atoms, 1 k-point, bands at 3 k-points): 24 min on 32 vCPUs (AMD EPYC).", "Together these used 22 vCPU-hours.", "Its runs, timed or not, include those on its pure end members."]}}